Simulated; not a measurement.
{"formula": "NaMn7O12", "space_group": "Im-3", "property": "magnetic ground state among collinear orders", "method": {"name": "r²SCAN+U (U = 1.7 eV on Mn)", "program": "dft", "known_error": "On oxides and halides with a U in our tests, it told rightly whether a magnet has a net moment or is an antiferromagnet in 158 of 184, missed measured ordered moments by 0.3 μB on average, and gave an order to 10 of 11 that really have none. Its competing phases and elements may have used one too. Put on one zero, their energies agreed within 0.13 meV per atom in nine of ten, but about one magnetic run in fifty ended in another state."}, "notes": ["The moments are spins alone, and a site's is that within a sphere whose radius is about 0.4 of its atom's shortest bond.", "A label such as Mn1 counts that element's sites, in the structure's order.", "The polarisation is averaged over about 0.1 eV.", "The measured crystal that matches it was made under high pressure, and may be only metastable at normal pressure."], "caution": "Some of these results are doubtful; see the notes after them.", "values": {"magnetic_order": "ferromagnetic", "kind_of_order_is_decided_in_this_method": false, "net_moment_μB_per_formula_unit": 26.0, "magnetisation_T": 1.54, "site_moments_μB": {"Mn1": 3.42, "Mn2": 3.15, "O": -0.04}, "spin_polarisation_at_fermi_level_percent": 100, "whole_band_gap_of_the_insulating_spin_eV": 3.34, "list_of_orders": [{"order": "parallel spins", "energy_meV_per_magnetic_atom": 0}, {"order": "spins opposed in 1/3 of the Mn1–Mn2 pairs at 3.17 Å and none of the Mn2–Mn2 pairs at 3.66 Å", "energy_meV_per_magnetic_atom": 15.7}, {"order": "spins opposed in 2/3 of the Mn1–Mn2 pairs at 3.17 Å and none of the Mn2–Mn2 pairs at 3.66 Å", "energy_meV_per_magnetic_atom": 42}, {"order": "spins opposed in half of the Mn1–Mn2 pairs at 3.17 Å and all of the Mn2–Mn2 pairs at 3.66 Å", "energy_meV_per_magnetic_atom": 165}]}, "structure": {"cell": {"a": 7.323}, "sites": [["Na", "2a", 0, 0, 0], ["Mn", "6b", 0, 0.5, 0.5], ["Mn", "8c", 0.25, 0.25, 0.25], ["O", "24g", 0, 0.1832, 0.3117]], "relaxed_in": "r²SCAN+U (U = 1.7 eV on Mn)", "starting_structure": "a measured one from the Crystallography Open Database"}, "ground_state": {"method": "r²SCAN+U", "program": "dft", "energy_above_hull_meV_per_atom": 9}, "notes_on_the_results": {"notes": ["By their coarse meshes of k-points, the list's energies can be several meV off.", "The pairs that O bridges at over 140° are Mn–O–Mn at 3.66 Å (140°).", "This is the lowest state found from ten collinear starts. The list's distances and energies, per Mn, are from rougher runs with fewer k-points, on the structure relaxed from parallel spins. The list leaves out further states, from +45 up.", "The Mn ions lie on a symmetry axis and, by a rough count from the net moment, may have their d level partly filled, and no run started from a Jahn–Teller distortion that alternates from ion to ion. So r²SCAN+U could have missed a gap that needs such a distortion, or an order of the orbitals or charges.", "The electrons with a U may settle in several states, and this is the lowest that a search found in this cell.", "The ground state's Fermi level lies about 0.6 eV above a gap of about 0.5 eV, with 2 electrons between them for every 20 atoms. It is a half-metal, with its gap in the minority spin.", "The crystal comes out as a metal with its U, which suits insulators: a U favours moments, and an order of charges or orbitals that would open a gap can be missed."]}}